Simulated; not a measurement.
{"formula": "TlInZrBr6", "space_group": "P-31c", "property": "relaxed structure and formation energy", "method": {"name": "r²SCAN+rVV10", "program": "our DFT code"}, "notes": ["A learned potential took the relaxation's first steps, and DFT finished it. No distortion of lower symmetry was looked for, except any that an order of spins or orbitals brings, so the crystal may be unstable against one.", "The values with spin–orbit coupling rest on a further run, with no atom moved. All the others leave it out. In our tests on six compounds, our DFT code and VASP differed by 0.01 eV per atom on average in the coupling's effect on the formation energy.", "The hull is built from a list of measured and predicted phases of these elements, in the same method. Most of those were relaxed by a learned potential and then loosely by DFT, which in a few left the potential's cell as it was.", "In our tests the cohesive energies of 22 transition metals missed by 0.4 eV per atom on average, and a compound carries its elements' errors in proportion.", "Without spin–orbit coupling, which lowers free atoms of Tl, Pb, Bi and Po, the cohesive energy is too high.", "Our list of phases has no other structure of this formula, so none was compared.", "The gap of a halide in r²SCAN+rVV10 is typically 25 to 35% too narrow, by our tests."], "values": {"formation_energy_eV_per_atom": -1.242, "energy_above_hull_meV_per_atom": 61, "cohesive_energy_eV_per_atom": 3.45, "band_gap_eV": 2.09, "gap_is_direct": false, "least_direct_gap_eV": 2.17, "density_g_per_cm3": 4.58, "volume_Å3_per_atom": 35.88, "magnetic_order": "none", "formation_energy_with_spin_orbit_eV_per_atom": -1.219, "band_gap_with_spin_orbit_eV": 2.05, "least_direct_gap_with_spin_orbit_eV": 2.12, "dimensions_of_bonding": 3, "is_polar": false, "nearest_neighbours_Å": {"Zr–Br": 2.64, "In–Br": 3.2, "Tl–Br": 3.26}, "neighbours": {"Tl": "6 Br at 3.26 Å [TlBr₆ octahedron, angles 81 to 99°]", "In": "6 Br at 3.20 Å [InBr₆ octahedron, angles 70 to 99°]", "Zr": "6 Br at 2.64 Å [ZrBr₆ octahedron]", "Br": "1 Zr at 2.64 Å, 1 In at 3.20 Å and 1 Tl at 3.26 Å"}, "lowest_mixture_of_other_formulas": [{"formula": "Tl2ZrBr6", "space_group": "P2_1/c", "share_of_atoms": 0.5, "formation_energy_eV_per_atom": -1.362, "structure_is_from": "Alexandria"}, {"formula": "In2ZrBr6", "space_group": "P2_1/c", "share_of_atoms": 0.5, "formation_energy_eV_per_atom": -1.244, "structure_is_from": "OQMD"}], "energy_above_that_mixture_meV_per_atom": 61}, "structure": {"cell": {"a": 7.789, "c": 12.294}, "sites": [["Tl", "2b", 0, 0, 0], ["In", "2c", "1/3", "2/3", 0.25], ["Zr", "2d", "2/3", "1/3", 0.25], ["Br", "12i", 0.0542, 0.392, 0.6268]], "relaxed_in": "r²SCAN+rVV10", "before_relaxation": {"source": "a calculated one from the Alexandria database", "space_group": "P-31c", "cell": {"a": 7.87, "c": 13.235}, "sites": [["Tl", "2b", 0, 0, 0], ["In", "2c", "1/3", "2/3", 0.25], ["Zr", "2d", "2/3", "1/3", 0.25], ["Br", "12i", 0.0558, 0.3923, 0.634]]}}, "notes_on_the_results": {"notes": ["Through its 6 Br, Tl shares corners with 6 In and 6 Zr. Through its 6 Br, In shares edges with 3 Zr, and corners with 6 Tl. Through its 6 Br, Zr shares edges with 3 In, and corners with 6 Tl.", "The formation energy is relative to hcp Tl, fcc In, ω-Zr (lower in r²SCAN+rVV10 than its usual form) and solid Br₂.", "No moments survive from a start with parallel spins.", "The band gap is indirect, from Γ to a point near k = (0.52, −0.26, 0.19). The least direct gap lies at Γ. Here k is in the reciprocal axes of the conventional cell."], "on_the_method": {"known_error": "On compounds with a large volume per atom in our tests, it missed measured formation enthalpies by 0.06 eV per atom and volumes by 1.7% on average. Its competing phases and elements may have used any of our builds. Put on one zero, their energies agreed within 0.13 meV per atom in nine of ten, but about one magnetic run in fifty ended in another state."}}, "run_times": {"relaxation_and_ground_state": ["The learned potential PET-MAD, first guess at the structure, which DFT may not use (18 atoms): 16 s on 4 vCPUs (Intel Xeon).", "Our DFT code, r²SCAN+rVV10 single point, 2 runs (18 atoms): 16 s (12 k-points) and 40 s (18 k-points, spin-polarised) on 4 vCPUs (Intel Xeon).", "Our DFT code, r²SCAN+rVV10 relaxation, 2 runs (18 atoms): 8 s (75 k-points, 2 steps) and 14 s (18 k-points, 6 steps) on 16 vCPUs (Intel Xeon).", "Our DFT code, r²SCAN+rVV10 single point with band energies, 2 runs (18 atoms, 18 k-points): 9 s (bands at 33 k-points) and 12 s (bands at 15 k-points) on 16 vCPUs.", "Our DFT code, r²SCAN+rVV10+SOC single point with band energies (18 atoms, 12 k-points, bands at 8 k-points): 12 s on 16 vCPUs (Intel Xeon).", "Together these used 19 vCPU-minutes."]}}